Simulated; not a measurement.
{"step": "Zr(CH3)Cp2Cl* → ZrCp2Cl* + CH3*", "abbreviations": {"Cp": "cyclopentadienyl, C5H5"}, "face": "D0₂₃-ZrAl₃(110)", "about": "Part of a network of reactions for the thermal atomic layer deposition of ZrAl3 on itself. The slab was cut from the crystal at rev-vdW-DF2's lattice (a = 4.007, c = 17.296 Å), and is 8.6 Å thick, with its lowest 57% of atoms held and Al outermost. In rev-vdW-DF2 it had the lowest surface energy of 26 endings of 5 low-index faces that aren't polar, each in its smallest cell, at chemical potentials midway between those of the film's equilibria with its two neighbouring solids. In rev-vdW-DF2's tests of this slab with Cl, CO and an adatom, a finer k-mesh than the energies' moved an energy of adsorption by up to 0.03 eV (1.9%), a wider cell (where the site was the same) by 0.01 eV (0.7%), and more held layers by 0.05 eV (3.6%), where the percentages are of those energies' mean size. The film is taken to be this form of the crystal, though it may grow in another, or be amorphous.", "method": "Plane-wave PAW DFT in our DFT code. rev-vdW-DF2 made the structures and vibrations, from starts that learned potentials proposed, and r²SCAN+rVV10, optB88-vdW and RPBE are single points on those structures. optB88-vdW is close kin to rev-vdW-DF2, so their agreement shows little, and RPBE has no dispersion, so it binds large fragments too weakly. A star marks what is adsorbed. Each fragment is alone in its cell on a clean face, where a film that grows is crowded and rough. Energies are electronic, with no zero-point energy unless they say so. The slab is Al110Zr30, with its lowest 80 atoms held, in a cell of 2.45 nm² by 30 Å, with a dipole correction. Its k-mesh is 2×2 shifted for structures and 2×2 shifted for energies, which are extrapolated from a Gaussian smearing of 0.2 eV. Each energy had a search for lower electronic states. rev-vdW-DF2's also tested for a magnet, and the other methods have spin only where it found one. Wavenumbers are with the slab held still, so by the reduced mass the stretch of a bond to one of its atoms is too low, by up to about half where that atom is much the lighter. Reactants and products are each at their lowest found, and apart, from runs that aren't among those timed here. Atoms count as bonded within 1.22 times the sum of their covalent radii plus 0.1 Å, and hollows of different stacking aren't told apart.", "search": "The learned potential PET-MAD began 18 scans and 40 guesses with the bonds half made, and refined the lowest, which it also tried at 24 other places. Another learned potential climbed from 32 copies of the lowest tops. DFT tried 2 of the lowest paths, and a lower one may exist. Moves between sites and conformers are taken to be faster than the step. One calculator jumped between all these structures, which is the likely cause of any warning on its trajectory's energy.", "known_errors": ["Against 15 barriers of small molecules on Ru, Rh, Ir and NiAl, derived from measurements (three are those of functionals that match molecular beams, one of them RPBE), the mean absolute error was 0.41 eV (46% of the mean size) in rev-vdW-DF2, 0.50 (55%) in r²SCAN+rVV10, 0.35 (39%) in optB88-vdW and 0.16 (18%) in RPBE. On average rev-vdW-DF2 put the 7 from the gas 0.56 eV (77%) too low, the 5 splittings on the surface 0.29 eV (31%) too low and the 3 recombinations 0.28 eV (22%) too high. In rev-vdW-DF2, 29 differences between them of over 0.2 eV (0.87 on average) were 58% off, and 86% had the right sign. So rev-vdW-DF2 missed our pass mark (0.2 eV and 25%, with differences under 50% off and 85% right in sign). RPBE met it. Trends between faces are barely tested. No measured case had a halogen, a precursor or a large ligand, or was on Mo or a silicide.", "In all 26 whole reactions that were checked against tabulated enthalpies (of metal halides, carbonyls and RuO₄), all four methods put the way from the gaseous precursor to the film too far uphill, by a mean 1.6 to 1.9 eV a molecule (47% to 57% of the mean size). Their spread doesn't show this error, and how it's shared among the steps is unknown.", "A random 162 steps were searched again on PET-MAD alone, about three times as hard and from another seed. In rev-vdW-DF2 its top was over 0.1 eV lower (about 14% of a typical barrier) in 24, and that much higher in 11. Only 10 of the lower ones were converged saddles that lead to the products, and those were at most 0.5 eV lower.", "As a test of the program alone, VASP made r²SCAN+rVV10 single points on the same structures for 1099 steps of smaller fragments without spin. Its barriers differed from our DFT code's by a mean 0.004 eV (0.6% of their mean size), and by at most 0.03."], "outcome": "On the lowest proposed path DFT couldn't converge this step's saddle, so the barrier is only an estimate, which may be too high or too low. The top is no stationary point: DFT relaxed it with its reacting coordinates held where PET-MAD's path was highest, and with springs on any other bond within the adsorbate that was about to part. Its distances from the slab were held too, as a first relaxation slid away from that point or was otherwise unsound. ", "reaction_energy_eV": {"r²SCAN+rVV10": -0.55, "optB88-vdW": -0.62, "RPBE": -0.43, "signs": "agree"}, "in_rev-vdW-DF2": {"apart": {"Zr(CH3)Cp2Cl*": "Cl to 1 Al", "ZrCp2Cl*": "Zr to 1 Al; Cl to 1 Al", "CH3*": "C to 1 Al"}, "at_the_top": {"bonds_to_the_slab_Å": {"C2–Al(s)": [2.0], "Cl26–Al(s)": [2.41]}, "own_bonds_Å": {"Zr1–C6": 2.46, "Zr1–C8": 2.45, "C6–C8": 1.43, "Zr1–C10": 2.47, "C8–C10": 1.43, "Zr1–C12": 2.51, "C10–C12": 1.43, "Zr1–C14": 2.5, "C6–C14": 1.42, "C12–C14": 1.42, "Zr1–C16": 2.45, "Zr1–C18": 2.47, "C16–C18": 1.43, "Zr1–C20": 2.51, "C18–C20": 1.43, "Zr1–C22": 2.5, "C20–C22": 1.42, "Zr1–C24": 2.46, "C16–C24": 1.43, "C22–C24": 1.43, "Zr1–Cl26": 2.55}, "bader_charge_e": -0.79, "bader_charges_e": {"Zr1": 1.78, "C6": -0.16, "C8": -0.16, "C10": -0.17, "C12": -0.13, "C14": -0.15, "C16": -0.16, "C18": -0.17, "C20": -0.13, "C22": -0.15, "C24": -0.16, "Cl26": -0.81}, "work_function_eV": {"clean": 4.21, "with_it": 3.54}, "moment_of_the_cell_μB": 0.87, "largest_move_of_a_slab_atom_Å": 0.24, "wavenumbers_cm-1": "124i 27 31 33 38 56 64 71 96 125 132 135 160 213 241 269 276 290 295 335 353 474 564 590 596 598 603 611 756 768 769 779 801 808 826 827 828 830 857 870 896 898 997 997 1001 1002 1045 1052 1053 1054 1105 1109 1111 1245 1246 1325 1343 1346 1348 1352 1379 1414 1416 1418 1419 2728 2951 3004 3086 3103 3129 3133 3141 3143 3147 3147 3159 3164"}}, "notes": ["Whatever has over nine atoms other than H is in a wider cell than the rest. Each energy is taken against its own cell's clean slab.", "Another path has a saddle in rev-vdW-DF2, at +0.67 eV from this top."], "run_times": ["a search for a fragment's poses with the learned potential PET-MAD (166 atoms): 1,414 s on 16 vCPUs (Intel Xeon).", "a search for a step's saddles with the learned potential PET-MAD (166 atoms): 2,235 s on 16 vCPUs (Intel Xeon).", "rev-vdW-DF2 search for a saddle and its ends in our DFT code, with the learned potential PET-MAD choosing the steps, 3 runs (166 atoms): 1,385 to 25,585 s each on 16 vCPUs (AMD EPYC, Intel Xeon).", "rev-vdW-DF2 relaxation of a slab in our DFT code (140 atoms): 65 s on 16 vCPUs (AMD EPYC).", "rev-vdW-DF2 single point on a slab in our DFT code, with a search for lower electronic states, 3 runs (140 to 166 atoms): 97 to 773 s each on 16 vCPUs (AMD EPYC, Intel Xeon).", "r²SCAN+rVV10 single point on a slab in our DFT code, with a search for lower electronic states, 2 runs (140 to 166 atoms): 175 to 798 s each on 16 vCPUs (AMD EPYC).", "optB88-vdW single point on a slab in our DFT code, with a search for lower electronic states, 2 runs (140 to 166 atoms): 56 to 318 s each on 16 vCPUs (AMD EPYC).", "RPBE single point on a slab in our DFT code, with a search for lower electronic states, 2 runs (140 to 166 atoms): 41 to 634 s each on 16 vCPUs (AMD EPYC, Intel Xeon).", "searches for saddles and their ends with a learned potential, and not DFT (166 atoms): 34 s on one shared H100.", "rev-vdW-DF2 relaxation of a held top in our DFT code, with the learned potential PET-MAD choosing the steps (166 atoms): 442 s on 16 vCPUs (Intel Xeon).", "rev-vdW-DF2 force constants of an adsorbate by finite differences in our DFT code, 5 runs (166 atoms): 1,729 to 4,231 s each on 16 vCPUs (AMD EPYC, Intel Xeon)."]}